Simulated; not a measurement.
{"formula": "Na9AcSi4S12", "space_group": "C2", "property": "relaxed structure and formation energy", "method": {"name": "r²SCAN", "program": "dft", "known_error": "On compounds other than oxides and halides in our tests, it missed measured formation enthalpies by 0.06 eV per atom and volumes by 1.6% on average."}, "notes": ["A learned potential took the relaxation's first steps, and DFT finished it. No distortion of lower symmetry was looked for, except any that an order of spins or orbitals brings, so the crystal may be unstable against one.", "The values with spin–orbit coupling rest on a further run, with no atom moved. All the others leave it out.", "The hull is built from a list of measured and predicted phases of these elements, in the same method. Most of those were relaxed by a learned potential and then loosely by DFT, which in a few left the potential's cell as it was.", "A label such as Na1 counts that element's sites, in the structure's order.", "The formation energy is relative to bcc Na, fcc Ac, diamond Si and orthorhombic S₈.", "Our list of phases has no other structure of this formula, so none was compared.", "Actinium has no stable isotope, so this crystal is radioactive.", "The gap in r²SCAN is typically 20 to 30% too narrow, by our tests."], "caution": "Some of these results are doubtful; see the notes after them.", "values": {"formation_energy_eV_per_atom": -1.353, "energy_above_hull_meV_per_atom": 0, "cohesive_energy_eV_per_atom": 3.94, "band_gap_eV": 3.19, "density_g_per_cm3": 2.67, "volume_Å3_per_atom": 22.3, "magnetic_order": "none", "formation_energy_with_spin_orbit_eV_per_atom": -1.352, "band_gap_with_spin_orbit_eV": 3.16, "dimensions_of_bonding": 3, "is_polar": true, "nearest_neighbours_Å": {"Si–S": 2.11, "Na–S": 2.79, "Ac–S": 2.99}, "neighbours": {"Na1, Na2 and Na3": "6 S at 2.85 to 3.11 Å [NaS₆ octahedron, angles 83 to 106°]", "Na4": "6 S (5 at 2.79 to 2.92 and 1 at 3.28 Å) [NaS₆ octahedron, uneven bonds, angles 76 to 103°]", "Na5 and Na6": "6 S at 2.81 to 3.05 Å [NaS₆ octahedron, angles 74 to 100°]", "Ac": "6 S (4 at 2.99 and 2 at 3.02 Å) [AcS₆ octahedron, angles 87 to 99°]", "Si1 and Si2": "3 S at 2.11 to 2.19 Å and 1 Si at 2.32 to 2.33 Å [SiS₃, with angles of 109, 110, 112 and 114°]", "S1, S3 and S5": "1 Si at 2.11 to 2.13 Å and 5 Na at 2.79 to 3.00 Å", "S2, S4 and S6": "1 Si at 2.15 to 2.19 Å, 4 Na at 2.83 to 3.28 Å and 1 Ac at 2.99 to 3.02 Å"}, "shortest_distances_of_other_pairs_Å": {"Na–Si": 3.33, "Na–Na": 3.67}, "lowest_mixture_of_other_formulas": [{"formula": "Na4Si2S5", "space_group": "P-1", "share_of_atoms": 0.677, "formation_energy_eV_per_atom": -1.196, "structure_is_by_analogy": true}, {"formula": "Na3SiS3", "space_group": "P2_1/c", "share_of_atoms": 0.215, "formation_energy_eV_per_atom": -1.236, "structure_is_by_analogy": true}, {"formula": "NaAc5S8", "space_group": "I-4", "share_of_atoms": 0.108, "formation_energy_eV_per_atom": -2.428, "structure_is_by_analogy": true}], "energy_above_that_mixture_meV_per_atom": -15}, "structure": {"cell": {"a": 14.776, "b": 11.685, "c": 6.795, "beta": 98.71}, "sites": [["Na", "2a", 0, 0, 0], ["Na", "2a", 0, 0.3143, 0], ["Na", "2b", 0, 0.8494, 0.5], ["Na", "4c", 0.2421, 0.1672, 0.2266], ["Na", "4c", 0.244, 0.9889, 0.7487], ["Na", "4c", 0.2478, 0.8427, 0.2478], ["Ac", "2b", 0, 0.5023, 0.5], ["Si", "4c", 0.0797, 0.1625, 0.53], ["Si", "4c", 0.0794, 0.6702, 0.0247], ["S", "4c", 0.1258, 0.0166, 0.3869], ["S", "4c", 0.123, 0.5135, 0.8964], ["S", "4c", 0.1248, 0.8167, 0.8873], ["S", "4c", 0.1246, 0.6681, 0.3407], ["S", "4c", 0.1246, 0.1667, 0.8408], ["S", "4c", 0.1234, 0.3179, 0.3912]], "relaxed_in": "r²SCAN", "before_relaxation": {"source": "a guess, made by putting other elements into another crystal's structure, and relaxing or resizing it with learned potentials", "space_group": "C2", "cell": {"a": 14.746, "b": 11.654, "c": 6.772, "beta": 98.58}, "sites": [["Na", "2a", 0, 0, 0], ["Na", "2a", 0, 0.3132, 0], ["Na", "2b", 0, 0.8428, 0.5], ["Na", "4c", 0.2435, 0.1628, 0.2266], ["Na", "4c", 0.2434, 0.9845, 0.7471], ["Na", "4c", 0.2462, 0.8424, 0.2494], ["Ac", "2b", 0, 0.497, 0.5], ["Si", "4c", 0.0799, 0.1616, 0.5288], ["Si", "4c", 0.0796, 0.6654, 0.0261], ["S", "4c", 0.1244, 0.0138, 0.3861], ["S", "4c", 0.1242, 0.5088, 0.8979], ["S", "4c", 0.1239, 0.8126, 0.8866], ["S", "4c", 0.1249, 0.6647, 0.3428], ["S", "4c", 0.1258, 0.1663, 0.8402], ["S", "4c", 0.1259, 0.3156, 0.3876]]}}, "notes_on_the_results": {"notes": ["Through its 6 S, each Na shares edges with 7 to 9 Na, 0 to 2 Ac and 0 to 2 Si, and corners with 3 to 6 Na (Na–S–Na 166 to 174°), 0 to 1 Ac and 2 to 6 Si. Through its 6 S, Ac shares edges with 9 Na, and corners with 6 Na and 6 Si. Through its 3 S, Si1 shares edges with 3 Na, and corners with 8 Na and 1 Ac. Through its 3 S, Si2 shares edges with 3 Na, and corners with 7 Na and 2 Ac.", "The relaxed crystal is itself among the listed phases, one built by analogy with a form of Na₉SmSi₄Se₁₂.", "No moments survive from a start with parallel spins.", "Whether the band gap is direct is left open, since the calculated cell is nearly 2 copies of a smaller one, whose bands it folds together."]}, "run_times": {"relaxation_and_ground_state": ["The learned potential PET-MAD, first guess at the structure, which DFT may not use (26 atoms): 12 s on 4 vCPUs (Intel Xeon).", "r²SCAN single point, 2 runs (26 atoms): 43 s (24 k-points, spin-polarised) and 45 s (75 k-points) on 16 vCPUs (Intel Xeon).", "r²SCAN single point (26 atoms, 12 k-points): 27 s on 4 vCPUs (Intel Xeon).", "r²SCAN relaxation (26 atoms, 24 k-points, 6 steps): 58 s on 16 vCPUs (Intel Xeon).", "r²SCAN single point with band energies, 3 runs (26 atoms, 24 k-points): from 24 s (bands at 45 k-points) to 80 s (bands at 59 k-points) on 16 vCPUs, summing to 2.8 min.", "r²SCAN+SOC single point with band energies (26 atoms, 12 k-points, bands at 11 k-points): 2.0 min on 16 vCPUs (Intel Xeon).", "Together these used 2.0 vCPU-hours."]}}